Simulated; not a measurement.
{"material": "amorphous Ni₆₄Si₃₆", "nominal_atomic_percent": {"Ni": 64.0, "Si": 36.0}, "how_its_cells_were_made": "The learned potential PET-MAD-S 1.6 cooled 6 melts of about 100 atoms (starting temperature 1600 to 1800 K) at 18 to 56 K/ps, with its pressure corrected to DFT's, to 45% of their starting temperature, and then to 300 K in a few ps. VASP, in r²SCAN at one k-point, without spin, then relaxed each glass's atoms and volume at 0 K. So fast a quench leaves more disorder than a real glass has, and the composition may really crystallise or unmix.", "cell": "Number 6 of 6. One cell's values scatter about the glass's.", "atoms_in_the_cell": {"Ni": 64, "Si": 36}, "structure": {"method": "A learned potential's quench, relaxed in r²SCAN by VASP.", "cubic_cell_side_angstrom": 10.327, "positions_angstrom": {"Ni": [[6.72, 9.02, 9.07], [4.78, 9.47, 7.81], [2.02, 4.56, 2.19], [7.81, 1.09, 8.78], [0.48, 3.8, 0.37], [8.6, 5.18, 8.06], [1.11, 7.48, 8.28], [6.14, 4.59, 7.54], [0.42, 0.31, 1.13], [4.38, 9.54, 10.25], [8.86, 7.3, 9.48], [7.68, 1.68, 5.48], [7.33, 3.66, 9.67], [2.44, 7.96, 0.15], [5.04, 4.79, 9.98], [8.89, 7.08, 1.77], [0.03, 2.58, 2.45], [3.74, 8.24, 2.13], [9.72, 7.93, 6.39], [1.88, 3.58, 8.57], [3.25, 2.82, 6.26], [0.32, 4.35, 4.27], [1.24, 1.55, 7.38], [6.63, 3.76, 5.28], [7.41, 7.36, 7.24], [7.05, 9.99, 6.73], [3.84, 7.0, 5.11], [2.22, 0.76, 5.09], [2.84, 5.7, 9.33], [8.28, 5.31, 3.64], [0.22, 5.63, 6.59], [8.18, 3.52, 1.68], [10.14, 0.29, 9.0], [2.79, 4.75, 4.54], [5.44, 8.53, 3.82], [6.4, 2.05, 3.14], [9.68, 2.92, 8.66], [1.17, 8.44, 2.25], [10.32, 6.8, 4.04], [5.52, 1.99, 7.2], [7.4, 9.09, 2.44], [4.94, 6.67, 7.5], [0.66, 6.34, 0.5], [4.8, 0.03, 5.41], [1.0, 8.97, 4.71], [6.29, 6.19, 5.13], [3.54, 1.77, 8.97], [2.19, 9.88, 8.79], [7.88, 8.03, 4.72], [8.6, 9.61, 0.31], [4.46, 1.5, 0.92], [3.9, 0.88, 3.25], [8.65, 0.81, 2.86], [9.09, 3.73, 6.06], [6.8, 5.58, 1.17], [4.61, 5.98, 3.02], [2.69, 5.35, 6.93], [2.84, 8.83, 6.43], [0.04, 1.94, 4.99], [2.23, 1.95, 1.65], [9.19, 10.07, 5.2], [5.0, 7.23, 10.1], [6.94, 1.17, 0.85], [4.19, 3.38, 2.71]], "Si": [[5.67, 8.27, 6.07], [6.2, 4.43, 3.2], [4.12, 3.88, 8.17], [6.74, 6.14, 9.08], [1.12, 3.6, 6.3], [8.71, 9.13, 8.03], [7.03, 7.9, 0.6], [1.34, 1.75, 9.8], [3.16, 3.57, 0.33], [9.1, 1.77, 0.39], [7.6, 2.96, 7.5], [2.25, 6.64, 3.25], [6.93, 10.23, 4.39], [8.49, 5.96, 5.79], [0.3, 8.61, 10.32], [9.51, 8.85, 3.21], [0.76, 9.66, 6.93], [8.88, 5.17, 0.09], [0.69, 0.5, 3.34], [1.64, 7.01, 5.72], [10.11, 5.11, 2.24], [3.2, 9.17, 4.12], [8.58, 3.0, 3.88], [2.07, 2.72, 3.84], [3.38, 0.69, 7.06], [2.67, 10.08, 1.25], [4.63, 4.84, 5.79], [5.43, 10.05, 1.98], [5.91, 3.22, 1.06], [9.3, 1.23, 6.98], [0.49, 5.29, 8.79], [3.38, 7.86, 8.51], [6.75, 6.94, 2.97], [4.95, 2.25, 4.85], [5.64, 0.82, 9.27], [3.46, 6.08, 1.09]]}}, "density": {"method": "The volume that VASP's r²SCAN gave after the learned potential's quench.", "known_error": "Against 31 measured amorphous metals it was 3% high on average, and its root-mean-square error in a change was 9%.", "g_per_cm3": 7.19}, "resistivity": {"method": "Calculated by the Kubo–Greenwood formula, in r²SCAN without spin, by our plane-wave PAW DFT code, at 500 eV on a shifted 3×3×3 mesh. The formula's delta function is broadened to a half-width of 0.1 eV at 1/e of its height. The conductivity is averaged over the axes. The structure is VASP's relaxed one, with no thermal motion, so the temperature enters only by the Fermi function. Spin–orbit coupling, localisation beyond the cell, and a real sample's impurities, voids and surfaces are left out.", "known_error": "It narrowly missed our bar on 93 measured amorphous metals with under 40% of Mn, Fe and Co. It was about 10% low on average, and the root-mean-square error of the logarithm was 26% (32% among films), against 53% for one constant. By a split made afterwards, the 71 that are based on transition metals give 21% against 28%, with 83% of clearly different pairs in the right order, where our bar is 85%. All ten that measure over 300 µΩ cm came out at 0.4 to 0.7 of that. Only one of the 93 held nitrogen, and none was a boride or phosphide of an early transition metal.", "cautions": ["Some of these results are doubtful; see the notes after them."], "at_300_k_microohm_cm": 162.0, "at_other_broadenings_microohm_cm": {"0.05 eV": 190.0, "0.2 eV": 159.0, "0.4 eV": 168.0}, "notes_on_the_results": {"cautions": ["In this cell, the program found no broadening at which the conductivity is level at 300 K.", "Among the checked alloys that were calculated at 100 to 200 µΩ cm, one constant did as well as this method (22%), so a small difference from another such alloy may not be real."]}}, "density_of_states": {"method": "Our sums over the same levels, in r²SCAN without spin, by our plane-wave PAW DFT code, each broadened by exp(−x²/s²) with s = 0.15 eV, and counting both spins.", "known_error": "It wasn't checked against measurements. A measured Sommerfeld coefficient is larger than the bare one, by the electrons' coupling to vibrations and spins.", "at_the_fermi_level_per_ev_and_atom": 0.39}, "run_times": ["r²SCAN ground state and Kubo–Greenwood sums in our DFT code (100 atoms): 152 s on 16 vCPUs (AMD EPYC)."]}